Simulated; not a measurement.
{"formula": "CaRhPdIn", "space_group": "F-43m", "property": "band gap", "method": {"name": "HSE06, without phonons or spin–orbit coupling", "program": "dft", "known_error": "In our tests HSE06 closed several narrow gaps, of up to 0.3 eV, and an optical one of 0.75 eV. A zero can also be false where the real crystal has a lower symmetry."}, "structure": {"cell": {"a": 6.632}, "sites": [["Ca", "4a", 0, 0, 0], ["Rh", "4c", 0.25, 0.25, 0.25], ["Pd", "4d", 0.75, 0.75, 0.75], ["In", "4b", 0.5, 0.5, 0.5]], "relaxed_in": "r²SCAN", "starting_structure": "a calculated one from the Alexandria database"}, "values": {"band_gap_eV": 0.0, "band_gap_with_spin_orbit_eV": null}, "ground_state": {"method": "r²SCAN", "program": "dft", "energy_above_hull_meV_per_atom": 70, "band_gap_eV": 0.0, "magnetic_order": "none"}, "notes_on_the_results": {"notes": ["HSE06 with spin–orbit coupling wasn't run, since so plain a metal would have no gap with it either."]}, "run_times": {"this_property": ["HSE06 single point with band energies (4 atoms, 6×6×6 k-mesh, bands at 4 k-points): 10 s on 16 vCPUs (AMD EPYC)."]}}